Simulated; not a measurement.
{"material": "Ni₃Sn₄ on InGaP₂(001)", "family": "metallic compounds on III–V and II–VI semiconductors", "design": {"semiconductor": "InGaP2", "face": "(001)", "contact": "Ni3Sn4"}, "name": "Ni₃Sn₄ on InGaP₂(001)", "semiconductor": "InGaP2", "semiconductor_face": "(001)", "contact": "Ni3Sn4", "contact_structure": "relaxed from COD 2106093", "contact_space_group": "C2/m", "spin": "none, so any magnetic order is left out", "terminating_element": null, "segregated_element": null, "method": "Periodic cells of alternating semiconductor and contact, each with two interfaces and its own orientation of the contact, which takes the strain. The learned potential PET-MAD chose each cell's endings and arrangement. Our DFT code then relaxed all but the semiconductor's middle in r²SCAN (PAW, 480 eV). A barrier joins r²SCAN's Fermi level to the bulk's HSE06 band edges through the electrostatic potential in that middle, with spin–orbit coupling in the valence edge. It and the interface energy are means of the cell's two interfaces. The interface energy is against the bulk semiconductor and the strained contact, whose strain energy is the learned potential's, at the chemical potentials given, which are in the middle of any range that is left free, and against the pure element for any added atoms. That with no reservoir has each cell at the potentials that favour it least, of those that the two crystals allow with the difference between the two mixed elements held as given. A relaxation has settled once its forces are under 0.12 eV/Å and the next step promises under 0.03 eV, or once they are under 0.35 eV/Å and two steps have gained under 0.03 eV.", "check_against_measurements": {"summary": "This method failed its comparison with measurements on such contacts. Against 47 published barriers of cleanly laid contacts on III–V crystals, nearly all pure metals and two on an antimony-covered face, it was 0.30 eV off (root mean square), and 0.19 eV too low on average. The difference between two contacts on one crystal was 0.22 eV off, which is worse than the 0.17 eV of predicting none, though the difference between two semiconductors under one metal did beat that. These compounds, the ordered alloys and interface energies are unchecked. So these values are this method's, and aren't known to be a real contact's.", "properties": {}}, "notes": ["every interface is clean and at 0 K; the search lets the outer 3 to 4 Å of each crystal mix, which for a reactive metal can take up most or all of the contact, as that may be only 11 Å thick", "the search is short and can miss the lowest arrangement, and the barriers have no image lowering or band bending", "the k-mesh is shifted to leave out the zone's centre, so states at a band's very edge aren't sampled; a negative barrier means that the Fermi level lies in the band, and its size is rough", "VASP supplied the band edges' small steps from the k-mesh to the true extrema, and the spin–orbit shift", "the two mixed elements' chemical potentials differ as the energies of formation of InP and GaP do, or as nearly as the contact allows", "InGaP₂ is an ordered crystal, which stands for the alloy with equal parts"], "caution": "Some of these results are doubtful; see the notes after them.", "electron_barrier_eV": 0.95, "hole_barrier_eV": 0.78, "hse06_band_gap_eV": 1.73, "interface_energy_J_per_m2": 0.75, "interface_energy_with_no_reservoir_J_per_m2": 0.9, "values_are": "means over the cells", "cells_without_a_result": 0, "barrier_standard_error_eV": 0.07, "barrier_standard_error_is": "from the 0.14 eV by which such a contact's cells usually scatter", "chemical_potentials_against_the_elements_eV": {"In": -0.35, "Ga": -0.64, "P": -0.35, "Ni": -0.29, "Sn": -0.21}, "cells": [{"contact_face": "(10-1)", "contact_strains_percent": [0.6, -1.3], "area_angstrom2": 96.1, "formula": "Ga24In24Ni28P52Sn32", "electron_barrier_eV": 1.04, "hole_barrier_eV": 0.7, "interface_energy_J_per_m2": 0.71, "rough_electron_barriers_at_the_semiconductors_upper_and_lower_faces_from_the_field_in_its_middle_eV": [0.92, 1.15], "k_mesh": [4, 2, 1], "largest_force_eV_per_angstrom": 0.088, "relaxation_settled": true, "thickest_mixed_layer_angstrom": 0.6, "contact_atoms": 60, "contact_atoms_over_3.6_angstrom_from_the_semiconductors": 30, "structure_from_the_learned_potential": {"lattice_angstrom": [[8.004, 0.0, 0.0], [0.0, 12.006, 0.0], [-0.003, -4.603, 34.739]], "species": ["Ni", "Ni", "Ni", "Ni", "Ni", "Ni", "Sn", "Sn", "Sn", "Sn", "Sn", "Sn", "Sn", "P", "Ni", "Ni", "Ni", "Ni", "P", "P", "P", "In", "In", "In", "In", "In", "In", "P", "P", "P", "P", "P", "P", "Ga", "Ga", "Ga", "Ga", "Ga", "Ga", "P", "P", "P", "P", "P", "P", "In", "In", "In", "In", "In", "In", "P", "P", "P", "P", "P", "P", "Ga", "Ga", "Ga", "Ga", "Ga", "Ga", "P", "P", "P", "P", "P", "P", "In", "In", "In", "In", "In", "In", "P", "P", "P", "P", "P", "P", "Ga", "Ga", "Ga", "Ga", "Ga", "Ga", "P", "P", "P", "P", "P", "P", "In", "In", "In", "In", "In", "In", "P", "P", "P", "P", "P", "P", "Ga", "Ga", "Ga", "Ga", "Ga", "Ga", "P", "P", "P", "P", "P", "P", "Ni", "Ni", "Sn", "Ni", "Ni", "Ni", "Ni", "Sn", "Sn", "Sn", "Sn", "Sn", "Sn", "Sn", "Sn", "Ni", "Ni", "Ni", "Ni", "Ni", "Ni", "Sn", "Sn", "Sn", "Sn", "Sn", "Sn", "Sn", "Sn", "Ni", "Ni", "Ni", "Ni", "Ni", "Ni", "Sn", "Sn", "Sn", "Sn", "Sn", "Sn", "Sn", "Sn"], "cartesian_positions_angstrom": [[4.008, 7.039, -14.824], [0.006, 6.911, -14.724], [4.006, 9.881, -14.212], [0.003, 9.83, -14.178], [0.005, 0.38, -13.705], [4.007, 0.591, -13.677], [2.122, 5.734, -13.529], [5.898, 5.736, -13.529], [2.066, 10.924, -12.809], [5.948, 10.925, -12.807], [0.005, 3.362, -12.629], [4.0, 8.097, -12.515], [-0.003, 8.05, -12.493], [4.007, 2.422, -12.469], [6.081, 1.496, -12.392], [1.934, 1.496, -12.394], [5.55, 3.862, -11.871], [2.464, 3.86, -11.866], [0.005, 0.747, -11.548], [5.994, 7.792, -10.962], [2.005, 7.792, -10.962], [1.994, 10.197, -9.954], [6.01, 10.196, -9.953], [2.038, 5.469, -9.866], [5.961, 5.47, -9.867], [5.992, 2.376, -9.837], [2.005, 2.372, -9.837], [4.002, 10.064, -8.377], [0.001, 10.081, -8.378], [-0.002, 5.931, -8.359], [3.999, 1.98, -8.303], [8.001, 2.072, -8.296], [4.0, 5.936, -8.288], [0.003, 0.035, -7.035], [0.001, 4.036, -6.954], [0.003, 7.995, -7.11], [4.005, 12.003, -7.012], [4.003, 3.986, -6.967], [4.005, 7.997, -7.079], [6.012, 0.002, -5.712], [6.002, 3.994, -5.675], [6.013, 8.011, -5.753], [2.0, 12.008, -5.713], [2.005, 3.994, -5.675], [1.997, 8.011, -5.752], [6.003, 10.005, -4.164], [6.003, 2.001, -4.164], [6.003, 6.003, -4.164], [2.001, 10.005, -4.164], [2.001, 2.001, -4.164], [2.001, 6.003, -4.164], [8.004, 10.005, -2.616], [0.0, 2.001, -2.616], [0.0, 6.003, -2.616], [4.002, 10.005, -2.616], [4.002, 2.001, -2.616], [4.002, 6.003, -2.616], [0.0, 0.0, -1.308], [0.0, 4.002, -1.308], [0.0, 8.004, -1.308], [4.002, 12.006, -1.308], [4.002, 4.002, -1.308], [4.002, 8.004, -1.308], [6.003, 0.0, 0.0], [6.003, 4.002, 0.0], [6.003, 8.004, 0.0], [2.001, 12.006, 0.0], [2.001, 4.002, 0.0], [2.001, 8.004, 0.0], [6.003, 10.005, 1.549], [6.003, 2.001, 1.549], [6.003, 6.003, 1.549], [2.001, 10.005, 1.549], [2.001, 2.001, 1.549], [2.001, 6.003, 1.549], [8.004, 10.005, 3.098], [0.0, 2.001, 3.098], [0.0, 6.003, 3.098], [4.002, 10.005, 3.098], [4.002, 2.001, 3.098], [4.002, 6.003, 3.098], [0.0, 0.0, 4.406], [0.0, 4.002, 4.406], [0.0, 8.004, 4.406], [4.002, 12.006, 4.406], [4.002, 4.002, 4.406], [4.002, 8.004, 4.406], [6.001, 0.012, 5.697], [6.002, 4.013, 5.727], [5.999, 7.971, 5.707], [2.004, 12.018, 5.697], [2.003, 4.013, 5.727], [2.006, 7.97, 5.707], [2.024, 9.997, 7.206], [5.974, 9.997, 7.206], [2.006, 2.005, 7.271], [5.999, 2.005, 7.271], [2.002, 6.0, 7.326], [6.0, 6.0, 7.326], [8.001, 9.887, 8.691], [3.998, 10.054, 8.771], [0.0, 1.922, 8.813], [4.002, 2.021, 8.848], [-0.001, 5.956, 8.899], [4.001, 6.01, 8.903], [-0.002, 11.813, 10.001], [4.001, 0.022, 10.131], [3.996, 8.087, 10.136], [7.998, 8.001, 10.165], [0.003, 3.898, 10.216], [4.004, 3.976, 10.227], [6.009, 11.764, 11.456], [1.99, 11.766, 11.455], [5.99, 8.316, 11.456], [2.002, 8.318, 11.455], [5.986, 4.117, 11.576], [2.024, 4.122, 11.576], [1.982, 6.25, 12.049], [6.024, 6.246, 12.045], [7.999, 1.668, 12.256], [6.002, 10.026, 12.762], [1.999, 10.028, 12.762], [1.947, 0.467, 13.56], [6.058, 0.464, 13.562], [4.003, 5.897, 13.498], [-0.0, 5.868, 13.528], [4.001, 11.015, 14.006], [2.102, 3.075, 14.038], [5.902, 3.075, 14.042], [-0.0, 10.857, 14.101], [6.002, 8.099, 14.455], [2.003, 8.099, 14.454], [-0.001, 1.615, 14.856], [4.001, 1.506, 14.876], [4.002, 4.224, 15.355], [0.002, 4.18, 15.331], [4.003, 7.021, 15.846], [0.0, 7.016, 15.862], [6.02, 0.44, 16.159], [1.985, 0.44, 16.158], [1.993, 5.353, 16.526], [6.013, 5.353, 16.525], [4.002, 9.588, 16.662], [-0.001, 9.567, 16.73], [-0.0, 2.561, 17.284], [4.002, 2.55, 17.26], [2.006, 7.952, 17.273], [6.0, 7.952, 17.273], [1.999, 10.686, 17.942], [6.004, 10.687, 17.944], [1.988, 1.444, 18.569], [6.017, 1.444, 18.569], [4.004, 6.912, 18.616], [0.002, 6.849, 18.603], [0.001, 11.761, 19.166], [4.001, 11.813, 19.044], [1.983, 4.083, 19.333], [6.02, 4.083, 19.332], [6.042, 8.974, 19.744], [1.963, 8.974, 19.743]]}, "structure_relaxed_in_r2scan": {"lattice_angstrom": [[8.004, 0.0, 0.0], [0.0, 12.006, 0.0], [-0.003, -4.605, 34.779]], "species": ["Ni", "Ni", "Ni", "Ni", "Ni", "Ni", "Sn", "Sn", "Sn", "Sn", "Sn", "Sn", "Sn", "P", "Ni", "Ni", "Ni", "Ni", "P", "P", "P", "In", "In", "In", "In", "In", "In", "P", "P", "P", "P", "P", "P", "Ga", "Ga", "Ga", "Ga", "Ga", "Ga", "P", "P", "P", "P", "P", "P", "In", "In", "In", "In", "In", "In", "P", "P", "P", "P", "P", "P", "Ga", "Ga", "Ga", "Ga", "Ga", "Ga", "P", "P", "P", "P", "P", "P", "In", "In", "In", "In", "In", "In", "P", "P", "P", "P", "P", "P", "Ga", "Ga", "Ga", "Ga", "Ga", "Ga", "P", "P", "P", "P", "P", "P", "In", "In", "In", "In", "In", "In", "P", "P", "P", "P", "P", "P", "Ga", "Ga", "Ga", "Ga", "Ga", "Ga", "P", "P", "P", "P", "P", "P", "Ni", "Ni", "Sn", "Ni", "Ni", "Ni", "Ni", "Sn", "Sn", "Sn", "Sn", "Sn", "Sn", "Sn", "Sn", "Ni", "Ni", "Ni", "Ni", "Ni", "Ni", "Sn", "Sn", "Sn", "Sn", "Sn", "Sn", "Sn", "Sn", "Ni", "Ni", "Ni", "Ni", "Ni", "Ni", "Sn", "Sn", "Sn", "Sn", "Sn", "Sn", "Sn", "Sn"], "cartesian_positions_angstrom": [[4.005, 7.087, -14.87], [0.003, 6.945, -14.802], [4.004, 9.866, -14.251], [0.002, 9.807, -14.214], [0.002, 0.352, -13.715], [4.004, 0.615, -13.671], [2.138, 5.713, -13.572], [5.872, 5.714, -13.573], [2.069, 10.93, -12.799], [5.939, 10.93, -12.799], [0.002, 3.39, -12.608], [4.003, 8.075, -12.53], [0.001, 8.014, -12.517], [4.004, 2.432, -12.464], [6.061, 1.494, -12.414], [1.948, 1.494, -12.413], [5.533, 3.869, -11.884], [2.475, 3.869, -11.883], [0.002, 0.81, -11.574], [5.998, 7.771, -10.962], [2.007, 7.771, -10.962], [1.999, 10.182, -9.96], [6.006, 10.181, -9.96], [2.04, 5.446, -9.844], [5.963, 5.446, -9.844], [5.996, 2.408, -9.843], [2.007, 2.407, -9.842], [4.002, 10.058, -8.381], [0.0, 10.07, -8.386], [-0.0, 5.935, -8.346], [4.002, 1.968, -8.322], [8.004, 2.069, -8.31], [4.002, 5.942, -8.281], [0.001, 0.026, -7.041], [0.0, 4.033, -6.955], [0.001, 7.995, -7.1], [4.003, 11.995, -7.011], [4.002, 3.986, -6.972], [4.003, 7.998, -7.068], [6.01, 0.004, -5.717], [6.0, 3.993, -5.677], [6.01, 8.012, -5.749], [1.996, 12.01, -5.717], [2.005, 3.993, -5.677], [1.995, 8.012, -5.749], [6.003, 10.005, -4.164], [6.003, 2.001, -4.164], [6.003, 6.003, -4.164], [2.001, 10.005, -4.164], [2.001, 2.001, -4.164], [2.001, 6.003, -4.164], [8.004, 10.005, -2.616], [0.0, 2.001, -2.616], [0.0, 6.003, -2.616], [4.002, 10.005, -2.616], [4.002, 2.001, -2.616], [4.002, 6.003, -2.616], [0.0, 0.0, -1.308], [0.0, 4.002, -1.308], [0.0, 8.004, -1.308], [4.002, 12.006, -1.308], [4.002, 4.002, -1.308], [4.002, 8.004, -1.308], [6.003, 0.0, 0.0], [6.003, 4.002, 0.0], [6.003, 8.004, 0.0], [2.001, 12.006, 0.0], [2.001, 4.002, 0.0], [2.001, 8.004, 0.0], [6.003, 10.005, 1.549], [6.003, 2.001, 1.549], [6.003, 6.003, 1.549], [2.001, 10.005, 1.549], [2.001, 2.001, 1.549], [2.001, 6.003, 1.549], [8.004, 10.005, 3.098], [0.0, 2.001, 3.098], [0.0, 6.003, 3.098], [4.002, 10.005, 3.098], [4.002, 2.001, 3.098], [4.002, 6.003, 3.098], [0.0, 0.0, 4.406], [0.0, 4.002, 4.406], [0.0, 8.004, 4.406], [4.002, 12.006, 4.406], [4.002, 4.002, 4.406], [4.002, 8.004, 4.406], [6.001, 0.018, 5.708], [6.002, 4.019, 5.731], [5.996, 7.977, 5.71], [2.002, 12.025, 5.708], [2.002, 4.018, 5.731], [2.008, 7.977, 5.71], [2.028, 10.0, 7.209], [5.973, 10.0, 7.209], [2.002, 2.013, 7.273], [6.001, 2.012, 7.273], [2.01, 6.008, 7.317], [5.993, 6.008, 7.317], [8.003, 9.914, 8.701], [4.0, 10.046, 8.782], [-0.0, 1.959, 8.829], [4.002, 2.017, 8.847], [-0.001, 6.013, 8.873], [4.001, 6.013, 8.905], [-0.001, 11.844, 10.011], [4.001, 0.015, 10.137], [4.0, 8.082, 10.161], [8.002, 8.036, 10.182], [-0.0, 3.984, 10.182], [4.002, 3.973, 10.221], [5.999, 11.77, 11.452], [2.003, 11.769, 11.452], [5.993, 8.295, 11.492], [2.007, 8.295, 11.493], [5.998, 4.111, 11.568], [2.007, 4.109, 11.568], [1.988, 6.229, 12.064], [6.013, 6.23, 12.066], [8.003, 1.679, 12.251], [6.019, 10.039, 12.763], [1.984, 10.039, 12.764], [1.94, 0.457, 13.552], [6.063, 0.457, 13.552], [4.001, 5.905, 13.472], [0.0, 5.864, 13.495], [4.002, 11.019, 14.019], [2.099, 3.072, 14.048], [5.904, 3.072, 14.048], [-0.0, 10.876, 14.144], [6.008, 8.101, 14.458], [1.997, 8.102, 14.459], [-0.0, 1.642, 14.882], [4.002, 1.526, 14.86], [4.002, 4.226, 15.368], [0.0, 4.178, 15.343], [4.002, 6.985, 15.825], [0.001, 6.983, 15.847], [6.02, 0.437, 16.151], [1.983, 0.437, 16.151], [1.997, 5.356, 16.523], [6.008, 5.356, 16.523], [4.002, 9.595, 16.647], [-0.0, 9.565, 16.719], [-0.0, 2.537, 17.301], [4.002, 2.535, 17.264], [2.01, 7.965, 17.26], [5.994, 7.965, 17.26], [1.986, 10.679, 17.951], [6.018, 10.679, 17.951], [2.012, 1.365, 18.583], [5.992, 1.366, 18.583], [4.002, 6.942, 18.646], [-0.0, 6.852, 18.616], [-0.0, 11.739, 19.235], [4.002, 11.727, 19.14], [1.984, 4.076, 19.316], [6.019, 4.077, 19.316], [6.056, 8.95, 19.753], [1.947, 8.95, 19.753]]}}, {"contact_face": "(001)", "contact_strains_percent": [-1.3, -1.4], "area_angstrom2": 96.1, "formula": "Ga24In24Ni40P49Sn51", "electron_barrier_eV": 0.87, "hole_barrier_eV": 0.86, "interface_energy_J_per_m2": 0.8, "rough_electron_barriers_at_the_semiconductors_upper_and_lower_faces_from_the_field_in_its_middle_eV": [0.98, 0.77], "k_mesh": [4, 2, 1], "largest_force_eV_per_angstrom": 0.058, "relaxation_settled": true, "thickest_mixed_layer_angstrom": 0.5, "contact_atoms": 91, "contact_atoms_over_3.6_angstrom_from_the_semiconductors": 68, "structure_from_the_learned_potential": {"lattice_angstrom": [[8.004, 0.0, 0.0], [0.0, 12.006, 0.0], [-0.072, -3.812, 40.229]], "species": ["Sn", "Sn", "Sn", "Sn", "Sn", "Sn", "Sn", "Ni", "Sn", "Ni", "Ni", "Ni", "Ni", "Ni", "Ni", "Ni", "Sn", "P", "Sn", "P", "P", "Sn", "P", "P", "In", "In", "In", "In", "In", "In", "P", "P", "P", "P", "P", "P", "Ga", "Ga", "Ga", "Ga", "Ga", "Ga", "P", "P", "P", "P", "P", "P", "In", "In", "In", "In", "In", "In", "P", "P", "P", "P", "P", "P", "Ga", "Ga", "Ga", "Ga", "Ga", "Ga", "P", "P", "P", "P", "P", "P", "In", "In", "In", "In", "In", "In", "P", "P", "P", "P", "P", "P", "Ga", "Ga", "Ga", "Ga", "Ga", "Ga", "P", "P", "P", "P", "P", "P", "In", "In", "In", "In", "In", "In", "P", "P", "P", "P", "P", "P", "Ga", "Ga", "Ga", "Ga", "Ga", "Ga", "P", "P", "Sn", "Sn", "Sn", "Sn", "Ni", "Ni", "Ni", "Ni", "Sn", "Sn", "Sn", "Sn", "Ni", "Ni", "Ni", "Ni", "Sn", "Sn", "Sn", "Sn", "Sn", "Sn", "Sn", "Sn", "Ni", "Ni", "Ni", "Ni", "Ni", "Ni", "Ni", "Ni", "Sn", "Sn", "Sn", "Sn", "Sn", "Sn", "Sn", "Sn", "Ni", "Ni", "Ni", "Ni", "Sn", "Sn", "Sn", "Sn", "Sn", "Sn", "Sn", "Sn", "Ni", "Ni", "Ni", "Ni", "Ni", "Ni", "Ni", "Ni", "Sn", "Sn", "Sn", "Sn", "Sn", "Sn", "Sn", "Sn", "Ni", "Ni", "Ni", "Ni"], "cartesian_positions_angstrom": [[5.999, 0.703, -14.907], [2.133, 0.696, -14.845], [0.087, 6.653, -14.714], [4.07, 6.659, -14.693], [6.094, 3.977, -14.29], [2.017, 3.981, -14.214], [4.096, 9.967, -14.152], [4.07, 2.325, -14.246], [0.069, 9.956, -14.155], [0.043, 2.174, -14.194], [6.081, 8.226, -14.024], [2.078, 8.252, -14.013], [4.083, 7.992, -12.514], [0.071, 7.991, -12.524], [2.121, 1.976, -12.539], [5.99, 1.793, -12.501], [0.025, 0.265, -12.449], [4.106, 2.809, -12.158], [4.706, 11.717, -11.896], [2.074, 8.027, -11.69], [6.084, 8.059, -11.682], [6.855, 4.141, -11.609], [1.38, 3.987, -11.558], [2.253, 0.076, -11.159], [2.011, 6.024, -10.061], [5.96, 9.997, -9.934], [6.046, 1.868, -9.913], [1.97, 9.857, -9.883], [6.005, 6.177, -9.891], [1.996, 2.148, -9.723], [3.973, 6.003, -8.393], [7.959, 10.012, -8.352], [0.046, 6.059, -8.364], [4.075, 2.031, -8.318], [3.983, 9.955, -8.313], [7.966, 1.994, -8.264], [0.005, -0.022, -7.001], [-0.0, 4.065, -7.034], [-0.001, 8.012, -7.022], [3.994, 11.983, -7.04], [4.047, 4.039, -7.028], [3.985, 7.98, -7.016], [5.994, -0.006, -5.721], [6.024, 4.02, -5.71], [5.997, 7.994, -5.722], [2.009, 12.002, -5.716], [2.02, 4.004, -5.738], [1.992, 8.003, -5.709], [6.003, 10.005, -4.164], [6.003, 2.001, -4.164], [6.003, 6.003, -4.164], [2.001, 10.005, -4.164], [2.001, 2.001, -4.164], [2.001, 6.003, -4.164], [8.004, 10.005, -2.616], [0.0, 2.001, -2.616], [0.0, 6.003, -2.616], [4.002, 10.005, -2.616], [4.002, 2.001, -2.616], [4.002, 6.003, -2.616], [0.0, 0.0, -1.308], [0.0, 4.002, -1.308], [0.0, 8.004, -1.308], [4.002, 12.006, -1.308], [4.002, 4.002, -1.308], [4.002, 8.004, -1.308], [6.003, 0.0, 0.0], [6.003, 4.002, 0.0], [6.003, 8.004, 0.0], [2.001, 12.006, 0.0], [2.001, 4.002, 0.0], [2.001, 8.004, 0.0], [6.003, 10.005, 1.549], [6.003, 2.001, 1.549], [6.003, 6.003, 1.549], [2.001, 10.005, 1.549], [2.001, 2.001, 1.549], [2.001, 6.003, 1.549], [8.004, 10.005, 3.098], [0.0, 2.001, 3.098], [0.0, 6.003, 3.098], [4.002, 10.005, 3.098], [4.002, 2.001, 3.098], [4.002, 6.003, 3.098], [0.0, 0.0, 4.406], [0.0, 4.002, 4.406], [0.0, 8.004, 4.406], [4.002, 12.006, 4.406], [4.002, 4.002, 4.406], [4.002, 8.004, 4.406], [6.003, -0.01, 5.691], [6.003, 3.965, 5.717], [6.004, 8.048, 5.689], [2.001, 12.023, 5.725], [2.002, 3.96, 5.714], [2.002, 8.0, 5.733], [6.003, 6.03, 7.176], [2.0, 5.956, 7.252], [6.002, 10.035, 7.276], [2.0, 10.028, 7.273], [5.999, 1.94, 7.282], [1.998, 1.995, 7.338], [4.031, 5.952, 8.749], [7.974, 5.95, 8.75], [8.002, 10.09, 8.852], [4.001, 10.089, 8.852], [7.98, 1.96, 8.91], [4.019, 1.961, 8.911], [7.99, 7.983, 9.964], [4.01, 7.982, 9.966], [4.735, 4.007, 9.999], [7.269, 4.005, 10.0], [4.024, 0.022, 10.339], [7.978, 0.021, 10.34], [1.998, 7.877, 11.293], [6.0, 7.895, 11.319], [4.003, 4.503, 12.509], [0.003, 4.504, 12.511], [2.001, 10.258, 12.586], [6.003, 10.268, 12.596], [-0.005, 11.94, 12.622], [4.002, 11.94, 12.622], [2.001, 6.227, 12.782], [6.003, 6.235, 12.8], [6.0, 1.647, 13.126], [1.998, 1.618, 13.131], [0.005, 7.598, 13.532], [3.997, 7.598, 13.532], [2.003, 3.976, 14.109], [6.004, 3.99, 14.143], [0.002, 9.941, 14.288], [4.0, 9.941, 14.288], [-0.002, 0.3, 15.183], [4.004, 0.301, 15.182], [2.001, 6.199, 15.381], [6.003, 6.205, 15.387], [0.004, 3.492, 15.716], [2.001, 9.504, 15.859], [4.0, 3.492, 15.716], [6.003, 9.503, 15.858], [0.002, 7.81, 16.116], [2.002, 1.826, 15.936], [4.002, 7.809, 16.116], [6.004, 1.828, 15.938], [0.002, 1.452, 17.597], [2.002, 7.418, 17.712], [4.002, 1.452, 17.597], [6.004, 7.42, 17.712], [0.003, 5.689, 17.821], [2.003, 11.753, 17.741], [4.002, 5.689, 17.822], [6.004, 11.754, 17.739], [0.001, 8.968, 18.452], [2.003, 2.969, 18.371], [4.003, 8.966, 18.453], [6.004, 2.969, 18.372], [-0.002, 11.294, 19.334], [2.002, 5.242, 19.399], [4.006, 11.29, 19.336], [6.007, 5.243, 19.397], [0.002, 1.594, 20.283], [1.999, 7.558, 20.342], [4.006, 1.589, 20.285], [6.008, 7.559, 20.338], [0.004, 4.8, 20.992], [1.997, 10.823, 20.903], [4.005, 4.795, 20.988], [6.008, 10.822, 20.913], [0.005, 9.108, 21.084], [2.005, 3.089, 21.073], [3.999, 9.108, 21.08], [6.007, 3.091, 21.075], [0.007, 2.756, 22.764], [1.999, 8.721, 22.716], [4.005, 2.753, 22.764], [6.008, 8.736, 22.694], [0.01, 7.021, 22.919], [2.007, 1.057, 22.83], [4.006, 7.026, 22.893], [6.006, 1.057, 22.836], [0.017, 10.269, 23.453], [2.009, 4.242, 23.571], [3.985, 10.316, 23.399], [6.004, 4.231, 23.568], [0.013, 0.582, 24.415], [2.026, 6.572, 24.504], [3.989, 0.62, 24.446], [6.003, 6.564, 24.472]]}, "structure_relaxed_in_r2scan": {"lattice_angstrom": [[8.004, 0.0, 0.0], [0.0, 12.006, 0.0], [-0.09, -3.733, 40.246]], "species": ["Sn", "Sn", "Sn", "Sn", "Sn", "Sn", "Sn", "Ni", "Sn", "Ni", "Ni", "Ni", "Ni", "Ni", "Ni", "Ni", "Sn", "P", "Sn", "P", "P", "Sn", "P", "P", "In", "In", "In", "In", "In", "In", "P", "P", "P", "P", "P", "P", "Ga", "Ga", "Ga", "Ga", "Ga", "Ga", "P", "P", "P", "P", "P", "P", "In", "In", "In", "In", "In", "In", "P", "P", "P", "P", "P", "P", "Ga", "Ga", "Ga", "Ga", "Ga", "Ga", "P", "P", "P", "P", "P", "P", "In", "In", "In", "In", "In", "In", "P", "P", "P", "P", "P", "P", "Ga", "Ga", "Ga", "Ga", "Ga", "Ga", "P", "P", "P", "P", "P", "P", "In", "In", "In", "In", "In", "In", "P", "P", "P", "P", "P", "P", "Ga", "Ga", "Ga", "Ga", "Ga", "Ga", "P", "P", "Sn", "Sn", "Sn", "Sn", "Ni", "Ni", "Ni", "Ni", "Sn", "Sn", "Sn", "Sn", "Ni", "Ni", "Ni", "Ni", "Sn", "Sn", "Sn", "Sn", "Sn", "Sn", "Sn", "Sn", "Ni", "Ni", "Ni", "Ni", "Ni", "Ni", "Ni", "Ni", "Sn", "Sn", "Sn", "Sn", "Sn", "Sn", "Sn", "Sn", "Ni", "Ni", "Ni", "Ni", "Sn", "Sn", "Sn", "Sn", "Sn", "Sn", "Sn", "Sn", "Ni", "Ni", "Ni", "Ni", "Ni", "Ni", "Ni", "Ni", "Sn", "Sn", "Sn", "Sn", "Sn", "Sn", "Sn", "Sn", "Ni", "Ni", "Ni", "Ni"], "cartesian_positions_angstrom": [[5.988, 0.684, -14.941], [2.149, 0.675, -14.838], [0.084, 6.637, -14.72], [4.084, 6.635, -14.662], [6.113, 3.998, -14.293], [2.022, 3.968, -14.216], [4.11, 9.954, -14.115], [4.074, 2.336, -14.255], [0.075, 9.914, -14.144], [0.038, 2.15, -14.247], [6.081, 8.222, -14.033], [2.083, 8.249, -14.03], [4.08, 7.984, -12.492], [0.075, 7.953, -12.512], [2.109, 1.961, -12.499], [6.016, 1.79, -12.518], [0.029, 0.231, -12.47], [4.121, 2.787, -12.165], [4.732, 11.713, -11.863], [2.071, 8.025, -11.68], [6.086, 8.06, -11.677], [6.87, 4.167, -11.625], [1.402, 3.997, -11.583], [2.247, 0.053, -11.15], [2.011, 6.023, -10.069], [5.952, 9.973, -9.928], [6.034, 1.908, -9.929], [1.968, 9.845, -9.881], [5.994, 6.181, -9.9], [1.986, 2.124, -9.725], [3.968, 6.009, -8.403], [7.958, 10.009, -8.358], [0.041, 6.063, -8.382], [4.064, 2.048, -8.324], [3.976, 9.952, -8.315], [7.957, 2.002, -8.273], [0.004, -0.02, -7.008], [-0.01, 4.069, -7.041], [-0.008, 8.013, -7.025], [3.993, 11.989, -7.048], [4.034, 4.045, -7.027], [3.977, 7.98, -7.013], [5.992, -0.003, -5.723], [6.015, 4.021, -5.71], [5.991, 7.995, -5.721], [2.007, 12.004, -5.718], [2.008, 4.007, -5.738], [1.984, 8.004, -5.705], [6.003, 10.005, -4.164], [6.003, 2.001, -4.164], [6.003, 6.003, -4.164], [2.001, 10.005, -4.164], [2.001, 2.001, -4.164], [2.001, 6.003, -4.164], [8.004, 10.005, -2.616], [0.0, 2.001, -2.616], [0.0, 6.003, -2.616], [4.002, 10.005, -2.616], [4.002, 2.001, -2.616], [4.002, 6.003, -2.616], [0.0, 0.0, -1.308], [0.0, 4.002, -1.308], [0.0, 8.004, -1.308], [4.002, 12.006, -1.308], [4.002, 4.002, -1.308], [4.002, 8.004, -1.308], [6.003, 0.0, 0.0], [6.003, 4.002, 0.0], [6.003, 8.004, 0.0], [2.001, 12.006, 0.0], [2.001, 4.002, 0.0], [2.001, 8.004, 0.0], [6.003, 10.005, 1.549], [6.003, 2.001, 1.549], [6.003, 6.003, 1.549], [2.001, 10.005, 1.549], [2.001, 2.001, 1.549], [2.001, 6.003, 1.549], [8.004, 10.005, 3.098], [0.0, 2.001, 3.098], [0.0, 6.003, 3.098], [4.002, 10.005, 3.098], [4.002, 2.001, 3.098], [4.002, 6.003, 3.098], [0.0, 0.0, 4.406], [0.0, 4.002, 4.406], [0.0, 8.004, 4.406], [4.002, 12.006, 4.406], [4.002, 4.002, 4.406], [4.002, 8.004, 4.406], [6.003, -0.008, 5.694], [6.003, 3.96, 5.722], [6.003, 8.045, 5.692], [2.001, 12.029, 5.726], [2.001, 3.956, 5.713], [2.001, 7.996, 5.732], [6.002, 6.028, 7.18], [1.999, 5.95, 7.247], [6.002, 10.031, 7.272], [1.999, 10.025, 7.262], [6.002, 1.936, 7.299], [2.0, 1.998, 7.348], [4.024, 5.944, 8.742], [7.979, 5.946, 8.744], [8.002, 10.071, 8.84], [4.001, 10.067, 8.838], [7.986, 1.96, 8.914], [4.018, 1.957, 8.915], [7.99, 7.972, 9.957], [4.011, 7.969, 9.955], [4.724, 4.003, 9.991], [7.276, 4.005, 9.992], [4.022, -0.005, 10.348], [7.984, 0.002, 10.349], [2.0, 7.897, 11.298], [5.998, 7.911, 11.328], [4.008, 4.478, 12.533], [-0.004, 4.48, 12.535], [2.002, 10.27, 12.613], [6.003, 10.281, 12.624], [-0.001, 11.935, 12.639], [4.002, 11.936, 12.638], [2.001, 6.21, 12.75], [6.004, 6.239, 12.791], [6.0, 1.636, 13.138], [2.001, 1.618, 13.132], [0.008, 7.609, 13.528], [3.994, 7.607, 13.528], [2.002, 3.982, 14.11], [6.002, 3.999, 14.154], [0.005, 9.946, 14.312], [4.001, 9.945, 14.316], [0.001, 0.309, 15.178], [4.004, 0.31, 15.179], [2.002, 6.196, 15.381], [6.005, 6.215, 15.39], [0.003, 3.483, 15.725], [2.0, 9.502, 15.867], [3.999, 3.48, 15.724], [6.006, 9.495, 15.863], [0.009, 7.817, 16.116], [2.0, 1.84, 15.945], [3.996, 7.816, 16.109], [6.006, 1.838, 15.947], [0.003, 1.423, 17.618], [2.005, 7.379, 17.731], [4.003, 1.422, 17.617], [6.003, 7.379, 17.728], [0.003, 5.678, 17.81], [2.005, 11.747, 17.737], [4.002, 5.677, 17.818], [6.003, 11.742, 17.73], [-0.0, 8.962, 18.441], [2.005, 2.96, 18.372], [4.006, 8.96, 18.443], [6.001, 2.956, 18.376], [-0.006, 11.295, 19.344], [1.998, 5.245, 19.406], [4.01, 11.289, 19.346], [6.008, 5.242, 19.405], [-0.002, 1.615, 20.28], [1.993, 7.57, 20.344], [4.008, 1.612, 20.278], [6.014, 7.572, 20.33], [0.005, 4.814, 21.022], [1.997, 10.84, 20.924], [4.004, 4.802, 21.012], [6.009, 10.834, 20.946], [0.014, 9.148, 21.074], [2.001, 3.123, 21.06], [3.989, 9.145, 21.077], [6.01, 3.131, 21.068], [0.002, 2.754, 22.78], [2.004, 8.7, 22.742], [4.0, 2.748, 22.769], [6.0, 8.733, 22.681], [0.001, 7.044, 22.912], [2.001, 1.071, 22.814], [4.012, 7.047, 22.872], [5.998, 1.076, 22.824], [0.014, 10.271, 23.446], [2.009, 4.243, 23.598], [3.97, 10.341, 23.41], [5.989, 4.243, 23.591], [0.01, 0.609, 24.41], [2.033, 6.61, 24.507], [3.979, 0.674, 24.449], [5.992, 6.606, 24.47]]}}, {"contact_face": "(111)", "contact_strains_percent": [-1.4, -4.1], "area_angstrom2": 80.1, "formula": "Ga20In20Ni29P45Sn32", "electron_barrier_eV": 0.98, "hole_barrier_eV": 0.76, "interface_energy_J_per_m2": 0.73, "k_mesh": [4, 4, 1], "largest_force_eV_per_angstrom": 0.044, "relaxation_settled": true, "thickest_mixed_layer_angstrom": 0.0, "contact_atoms": 61, "contact_atoms_over_3.6_angstrom_from_the_semiconductors": 36, "structure_from_the_learned_potential": {"lattice_angstrom": [[4.002, 8.004, 0.0], [-8.004, 4.002, 0.0], [-0.393, -4.162, 37.112]], "species": ["Ni", "Ni", "Sn", "Sn", "Sn", "Ni", "Sn", "Sn", "Sn", "Sn", "Ni", "Sn", "Ni", "Ni", "Ni", "Ni", "Ni", "P", "P", "P", "P", "P", "In", "In", "In", "In", "In", "P", "P", "P", "P", "P", "Ga", "Ga", "Ga", "Ga", "Ga", "P", "P", "P", "P", "P", "In", "In", "In", "In", "In", "P", "P", "P", "P", "P", "Ga", "Ga", "Ga", "Ga", "Ga", "P", "P", "P", "P", "P", "In", "In", "In", "In", "In", "P", "P", "P", "P", "P", "Ga", "Ga", "Ga", "Ga", "Ga", "P", "P", "P", "P", "P", "In", "In", "In", "In", "In", "P", "P", "P", "P", "P", "Ga", "Ga", "Ga", "Ga", "Ga", "P", "P", "P", "P", "P", "Ni", "Ni", "Ni", "Ni", "Sn", "Sn", "Ni", "Sn", "Sn", "Sn", "Sn", "Ni", "Sn", "Sn", "Ni", "Ni", "Ni", "Ni", "Sn", "Sn", "Sn", "Sn", "Ni", "Ni", "Sn", "Sn", "Sn", "Sn", "Ni", "Ni", "Ni", "Ni", "Sn", "Sn", "Sn", "Sn", "Ni", "Ni", "Sn", "Sn", "Sn", "Sn", "Ni", "Ni"], "cartesian_positions_angstrom": [[-0.015, 7.839, -15.494], [-6.0, 5.725, -15.353], [-5.855, 8.132, -14.366], [-3.709, 2.163, -14.354], [-2.255, 8.27, -14.318], [-4.058, 9.908, -14.262], [-0.285, 2.0, -14.038], [2.105, 7.48, -14.16], [-3.78, 5.613, -13.832], [-6.185, 3.539, -13.845], [-1.978, 3.9, -13.786], [-0.352, 5.83, -13.786], [-0.11, 8.101, -12.775], [-6.003, 5.944, -12.639], [-3.991, 7.864, -12.518], [0.288, 3.875, -12.483], [-0.3, 0.041, -12.273], [-1.688, 3.985, -11.563], [-1.981, 7.997, -11.55], [1.668, 8.045, -11.461], [-5.849, 7.931, -11.374], [-6.393, 4.121, -11.272], [-1.969, 5.975, -9.998], [-1.993, 2.052, -9.952], [-1.974, 9.977, -9.947], [1.998, 6.05, -9.907], [-5.997, 6.067, -9.664], [-3.991, 2.023, -8.355], [-3.986, 10.007, -8.356], [-0.016, 5.996, -8.342], [-3.901, 5.991, -8.311], [-0.074, 2.014, -8.274], [-3.992, 3.994, -7.017], [-3.978, 8.019, -7.032], [-0.008, -0.015, -7.02], [-0.015, 4.024, -7.004], [0.003, 8.008, -7.054], [-6.003, 4.002, -5.719], [2.013, 4.0, -5.726], [1.991, 7.998, -5.718], [-2.005, 4.003, -5.695], [-1.984, 8.012, -5.719], [-2.001, 10.005, -4.164], [-6.003, 6.003, -4.164], [2.001, 6.003, -4.164], [-2.001, 2.001, -4.164], [-2.001, 6.003, -4.164], [0.0, 10.005, -2.616], [-4.002, 6.003, -2.616], [-4.002, 10.005, -2.616], [0.0, 2.001, -2.616], [0.0, 6.003, -2.616], [-4.002, 4.002, -1.308], [-4.002, 8.004, -1.308], [0.0, 0.0, -1.308], [0.0, 4.002, -1.308], [0.0, 8.004, -1.308], [-6.003, 4.002, 0.0], [2.001, 4.002, 0.0], [2.001, 8.004, 0.0], [-2.001, 4.002, 0.0], [-2.001, 8.004, 0.0], [-2.001, 10.005, 1.549], [-6.003, 6.003, 1.549], [2.001, 6.003, 1.549], [-2.001, 2.001, 1.549], [-2.001, 6.003, 1.549], [0.0, 10.005, 3.098], [-4.002, 6.003, 3.098], [-4.002, 10.005, 3.098], [0.0, 2.001, 3.098], [0.0, 6.003, 3.098], [-4.002, 4.002, 4.406], [-4.002, 8.004, 4.406], [0.0, 0.0, 4.406], [0.0, 4.002, 4.406], [0.0, 8.004, 4.406], [-6.009, 3.992, 5.701], [2.006, 4.001, 5.697], [2.008, 8.02, 5.728], [-2.004, 3.984, 5.724], [-2.003, 7.991, 5.7], [-6.045, 6.0, 7.24], [-2.006, 9.99, 7.245], [2.044, 5.998, 7.254], [-2.007, 5.998, 7.263], [-2.008, 2.005, 7.319], [0.03, 5.997, 8.762], [-4.046, 6.033, 8.781], [-0.054, 10.003, 8.838], [0.019, 1.974, 8.858], [-3.969, 9.942, 8.844], [-4.018, 4.052, 10.042], [0.005, 7.972, 10.121], [0.071, 4.033, 10.108], [-3.982, 11.919, 10.156], [-4.025, 7.965, 10.214], [-1.972, 7.485, 11.347], [-1.995, 3.977, 11.395], [1.999, 8.111, 11.429], [2.005, 4.291, 11.55], [-6.094, 4.287, 11.622], [-4.008, 3.934, 12.468], [-1.956, 2.103, 12.53], [2.073, 6.227, 12.557], [-2.078, 5.745, 12.713], [0.5, 2.081, 13.091], [-1.771, 8.332, 13.722], [1.979, 3.98, 13.772], [-4.254, 6.228, 13.88], [0.122, 5.693, 14.038], [1.905, 8.224, 14.192], [-5.855, 3.542, 14.197], [0.054, 9.953, 14.242], [-4.242, 9.659, 14.488], [-2.218, 3.729, 14.464], [-2.073, 6.141, 15.358], [0.017, -0.044, 15.557], [-0.13, 7.741, 15.736], [-6.224, 5.789, 15.494], [1.999, 4.131, 16.532], [-3.973, 2.116, 16.793], [-2.388, 8.142, 17.008], [-0.404, 2.14, 16.89], [-2.177, 3.88, 16.996], [-4.194, 9.821, 17.119], [-4.02, 5.584, 16.983], [2.064, 7.56, 17.247], [-0.371, 5.625, 17.376], [-6.377, 3.55, 17.552], [-6.217, 6.014, 18.267], [-0.181, 8.005, 18.43], [-2.279, 1.677, 18.739], [-4.305, 7.659, 18.652], [-4.115, 10.062, 19.749], [-2.099, 4.099, 19.588], [-0.517, 10.077, 20.056], [1.461, 4.111, 19.843], [-0.298, 5.828, 20.039], [-6.318, 3.793, 20.131], [-2.095, 7.514, 20.076], [-0.083, 1.527, 20.058], [1.493, 7.534, 20.548], [-4.534, 5.558, 20.283], [-4.348, 7.952, 21.307], [-2.33, 1.937, 21.364]]}, "structure_relaxed_in_r2scan": {"lattice_angstrom": [[4.002, 8.004, 0.0], [-8.004, 4.002, 0.0], [-0.4, -4.16, 37.122]], "species": ["Ni", "Ni", "Sn", "Sn", "Sn", "Ni", "Sn", "Sn", "Sn", "Sn", "Ni", "Sn", "Ni", "Ni", "Ni", "Ni", "Ni", "P", "P", "P", "P", "P", "In", "In", "In", "In", "In", "P", "P", "P", "P", "P", "Ga", "Ga", "Ga", "Ga", "Ga", "P", "P", "P", "P", "P", "In", "In", "In", "In", "In", "P", "P", "P", "P", "P", "Ga", "Ga", "Ga", "Ga", "Ga", "P", "P", "P", "P", "P", "In", "In", "In", "In", "In", "P", "P", "P", "P", "P", "Ga", "Ga", "Ga", "Ga", "Ga", "P", "P", "P", "P", "P", "In", "In", "In", "In", "In", "P", "P", "P", "P", "P", "Ga", "Ga", "Ga", "Ga", "Ga", "P", "P", "P", "P", "P", "Ni", "Ni", "Ni", "Ni", "Sn", "Sn", "Ni", "Sn", "Sn", "Sn", "Sn", "Ni", "Sn", "Sn", "Ni", "Ni", "Ni", "Ni", "Sn", "Sn", "Sn", "Sn", "Ni", "Ni", "Sn", "Sn", "Sn", "Sn", "Ni", "Ni", "Ni", "Ni", "Sn", "Sn", "Sn", "Sn", "Ni", "Ni", "Sn", "Sn", "Sn", "Sn", "Ni", "Ni"], "cartesian_positions_angstrom": [[-0.018, 7.869, -15.508], [-6.003, 5.757, -15.36], [-5.874, 8.166, -14.352], [-3.702, 2.176, -14.35], [-2.243, 8.282, -14.306], [-4.055, 9.916, -14.244], [-0.268, 2.003, -13.985], [2.101, 7.491, -14.171], [-3.764, 5.632, -13.801], [-6.172, 3.546, -13.854], [-1.974, 3.911, -13.776], [-0.323, 5.825, -13.763], [-0.089, 8.102, -12.745], [-5.978, 5.958, -12.634], [-3.986, 7.886, -12.508], [0.244, 3.882, -12.433], [-0.285, -0.006, -12.288], [-1.765, 3.981, -11.554], [-1.974, 7.988, -11.56], [1.717, 8.026, -11.453], [-5.867, 7.956, -11.372], [-6.382, 4.114, -11.285], [-1.971, 5.974, -9.994], [-2.012, 2.045, -9.953], [-1.98, 9.979, -9.956], [2.003, 6.038, -9.885], [-6.004, 6.09, -9.682], [-4.001, 2.012, -8.358], [-3.978, 9.997, -8.355], [-0.018, 5.989, -8.342], [-3.914, 5.987, -8.321], [-0.076, 2.007, -8.29], [-3.999, 3.993, -7.022], [-3.984, 8.006, -7.03], [-0.006, -0.017, -7.023], [-0.017, 4.013, -7.005], [-0.001, 8.002, -7.051], [-6.004, 4.004, -5.72], [2.006, 4.0, -5.725], [1.992, 7.999, -5.721], [-2.011, 4.0, -5.701], [-1.989, 8.008, -5.718], [-2.001, 10.005, -4.164], [-6.003, 6.003, -4.164], [2.001, 6.003, -4.164], [-2.001, 2.001, -4.164], [-2.001, 6.003, -4.164], [0.0, 10.005, -2.616], [-4.002, 6.003, -2.616], [-4.002, 10.005, -2.616], [0.0, 2.001, -2.616], [0.0, 6.003, -2.616], [-4.002, 4.002, -1.308], [-4.002, 8.004, -1.308], [0.0, 0.0, -1.308], [0.0, 4.002, -1.308], [0.0, 8.004, -1.308], [-6.003, 4.002, 0.0], [2.001, 4.002, 0.0], [2.001, 8.004, 0.0], [-2.001, 4.002, 0.0], [-2.001, 8.004, 0.0], [-2.001, 10.005, 1.549], [-6.003, 6.003, 1.549], [2.001, 6.003, 1.549], [-2.001, 2.001, 1.549], [-2.001, 6.003, 1.549], [0.0, 10.005, 3.098], [-4.002, 6.003, 3.098], [-4.002, 10.005, 3.098], [0.0, 2.001, 3.098], [0.0, 6.003, 3.098], [-4.002, 4.002, 4.406], [-4.002, 8.004, 4.406], [0.0, 0.0, 4.406], [0.0, 4.002, 4.406], [0.0, 8.004, 4.406], [-6.008, 3.994, 5.71], [2.006, 4.0, 5.708], [2.008, 8.012, 5.725], [-2.004, 3.989, 5.723], [-2.003, 7.995, 5.705], [-6.032, 5.997, 7.251], [-2.014, 9.991, 7.251], [2.051, 5.998, 7.26], [-2.002, 5.998, 7.261], [-1.998, 2.001, 7.306], [0.031, 6.004, 8.767], [-4.026, 6.019, 8.797], [-0.043, 9.996, 8.825], [0.017, 1.979, 8.856], [-3.971, 9.946, 8.86], [-4.014, 4.023, 10.041], [0.018, 7.977, 10.114], [0.077, 4.037, 10.098], [-3.989, 11.938, 10.155], [-4.019, 7.957, 10.219], [-1.954, 7.516, 11.358], [-1.961, 3.963, 11.405], [1.993, 8.087, 11.423], [2.013, 4.268, 11.545], [-6.112, 4.312, 11.62], [-4.021, 3.981, 12.425], [-1.99, 2.071, 12.495], [2.08, 6.206, 12.555], [-2.065, 5.744, 12.699], [0.469, 2.078, 13.126], [-1.776, 8.338, 13.723], [1.964, 3.98, 13.784], [-4.255, 6.225, 13.848], [0.114, 5.7, 14.003], [1.898, 8.207, 14.19], [-5.859, 3.554, 14.162], [0.063, 9.957, 14.222], [-4.236, 9.651, 14.483], [-2.22, 3.722, 14.44], [-2.061, 6.114, 15.384], [0.034, -0.046, 15.544], [-0.151, 7.76, 15.726], [-6.224, 5.809, 15.504], [2.004, 4.144, 16.533], [-3.998, 2.132, 16.79], [-2.393, 8.136, 17.015], [-0.401, 2.143, 16.88], [-2.182, 3.874, 17.007], [-4.189, 9.83, 17.127], [-4.02, 5.594, 16.99], [2.074, 7.578, 17.242], [-0.352, 5.617, 17.377], [-6.369, 3.56, 17.548], [-6.212, 5.999, 18.279], [-0.16, 7.99, 18.429], [-2.288, 1.712, 18.728], [-4.328, 7.693, 18.659], [-4.136, 10.087, 19.758], [-2.108, 4.112, 19.593], [-0.506, 10.079, 20.074], [1.45, 4.116, 19.845], [-0.304, 5.847, 20.022], [-6.314, 3.802, 20.134], [-2.097, 7.538, 20.076], [-0.083, 1.538, 20.064], [1.493, 7.546, 20.564], [-4.523, 5.572, 20.295], [-4.336, 7.966, 21.319], [-2.315, 1.94, 21.398]]}}, {"contact_face": "(001)", "contact_strains_percent": [4.0, 3.9], "area_angstrom2": 80.1, "formula": "Ga20In20Ni27P41Sn36", "electron_barrier_eV": 0.91, "hole_barrier_eV": 0.82, "interface_energy_J_per_m2": 0.75, "k_mesh": [4, 4, 1], "largest_force_eV_per_angstrom": 0.044, "relaxation_settled": true, "thickest_mixed_layer_angstrom": 0.0, "contact_atoms": 63, "contact_atoms_over_3.6_angstrom_from_the_semiconductors": 45, "structure_from_the_learned_potential": {"lattice_angstrom": [[4.002, 8.004, 0.0], [-8.004, 4.002, 0.0], [2.252, -2.204, 38.287]], "species": ["Sn", "Sn", "Sn", "Sn", "Sn", "Sn", "Ni", "Ni", "Ni", "Sn", "Sn", "Sn", "Sn", "Ni", "Ni", "Sn", "Sn", "Ni", "P", "In", "In", "In", "In", "In", "P", "P", "P", "P", "P", "Ga", "Ga", "Ga", "Ga", "Ga", "P", "P", "P", "P", "P", "In", "In", "In", "In", "In", "P", "P", "P", "P", "P", "Ga", "Ga", "Ga", "Ga", "Ga", "P", "P", "P", "P", "P", "In", "In", "In", "In", "In", "P", "P", "P", "P", "P", "Ga", "Ga", "Ga", "Ga", "Ga", "P", "P", "P", "P", "P", "In", "In", "In", "In", "In", "P", "P", "P", "P", "P", "Ga", "Ga", "Ga", "Ga", "Ga", "P", "P", "P", "P", "P", "Ni", "Sn", "Sn", "Ni", "Ni", "Sn", "Sn", "Sn", "Sn", "Ni", "Ni", "Ni", "Sn", "Sn", "Sn", "Sn", "Sn", "Sn", "Ni", "Ni", "Ni", "Ni", "Ni", "Ni", "Sn", "Sn", "Sn", "Sn", "Sn", "Sn", "Ni", "Ni", "Ni", "Sn", "Sn", "Sn", "Sn", "Sn", "Sn", "Ni", "Ni", "Ni", "Ni", "Ni", "Ni"], "cartesian_positions_angstrom": [[-2.701, 4.594, -15.302], [-2.707, 11.246, -15.236], [1.304, 5.916, -15.185], [-1.63, 1.375, -14.799], [-5.695, 6.725, -14.721], [-1.619, 8.099, -14.65], [-4.861, 4.36, -13.781], [-0.881, 5.805, -13.747], [3.133, 7.113, -13.722], [-4.069, 8.821, -12.745], [-4.052, 2.118, -12.769], [-0.36, 3.501, -12.69], [-3.011, 5.559, -12.344], [-1.533, 1.23, -12.322], [-5.485, 6.244, -12.287], [0.894, 7.158, -12.217], [-7.038, 4.15, -12.124], [-1.675, 7.937, -12.058], [1.804, 4.034, -11.3], [-2.003, 9.864, -10.216], [-1.952, 1.728, -9.95], [-1.959, 6.599, -9.849], [-5.963, 5.872, -9.764], [1.953, 6.128, -9.717], [-0.02, 10.005, -8.463], [-3.908, 10.0, -8.396], [-0.017, 1.991, -8.306], [-3.93, 6.023, -8.304], [-0.078, 6.007, -8.247], [-3.967, 3.971, -7.072], [-4.02, 8.028, -7.014], [0.031, -0.019, -7.024], [-0.029, 3.987, -6.983], [-0.0, 8.056, -7.02], [-5.968, 3.996, -5.736], [1.989, 4.008, -5.713], [2.016, 8.003, -5.728], [-2.021, 3.985, -5.703], [-2.004, 8.02, -5.715], [-2.001, 10.005, -4.164], [-6.003, 6.003, -4.164], [2.001, 6.003, -4.164], [-2.001, 2.001, -4.164], [-2.001, 6.003, -4.164], [0.0, 10.005, -2.616], [-4.002, 6.003, -2.616], [-4.002, 10.005, -2.616], [0.0, 2.001, -2.616], [0.0, 6.003, -2.616], [-4.002, 4.002, -1.308], [-4.002, 8.004, -1.308], [0.0, 0.0, -1.308], [0.0, 4.002, -1.308], [0.0, 8.004, -1.308], [-6.003, 4.002, 0.0], [2.001, 4.002, 0.0], [2.001, 8.004, 0.0], [-2.001, 4.002, 0.0], [-2.001, 8.004, 0.0], [-2.001, 10.005, 1.549], [-6.003, 6.003, 1.549], [2.001, 6.003, 1.549], [-2.001, 2.001, 1.549], [-2.001, 6.003, 1.549], [0.0, 10.005, 3.098], [-4.002, 6.003, 3.098], [-4.002, 10.005, 3.098], [0.0, 2.001, 3.098], [0.0, 6.003, 3.098], [-4.002, 4.002, 4.406], [-4.002, 8.004, 4.406], [0.0, 0.0, 4.406], [0.0, 4.002, 4.406], [0.0, 8.004, 4.406], [-6.005, 3.954, 5.711], [2.007, 4.046, 5.72], [1.984, 7.958, 5.726], [-2.001, 3.996, 5.691], [-1.986, 8.031, 5.716], [-5.975, 5.997, 7.183], [-1.846, 6.006, 7.215], [-2.146, 1.987, 7.217], [-2.07, 9.996, 7.339], [2.034, 6.002, 7.369], [-0.061, 1.956, 8.596], [-3.896, 6.049, 8.631], [-0.074, 10.012, 8.895], [0.033, 5.96, 8.949], [-4.011, 10.002, 9.021], [-3.941, 4.152, 10.012], [-0.046, 3.802, 10.05], [-0.062, 0.164, 10.124], [-3.975, 7.846, 10.171], [-0.044, 8.004, 10.28], [-5.97, 4.875, 11.178], [-6.035, 7.178, 11.316], [-2.023, 3.69, 11.381], [2.009, 8.241, 11.562], [-2.072, 7.879, 11.663], [-2.44, 2.026, 12.78], [-1.536, 5.539, 13.043], [2.714, 6.305, 13.198], [1.426, 4.01, 13.239], [-2.645, 9.315, 13.264], [-5.291, 3.594, 13.336], [-0.059, 1.78, 13.814], [-4.23, 7.212, 13.939], [-0.162, 8.485, 13.912], [0.458, 6.108, 14.645], [-3.521, 4.93, 14.739], [-3.49, 11.448, 14.756], [-2.592, 2.592, 15.511], [1.222, 3.881, 15.761], [-2.707, 9.206, 15.802], [2.308, 7.34, 16.211], [-1.676, 6.003, 16.284], [-5.669, 4.709, 16.29], [-0.211, 8.291, 16.464], [-0.212, 1.64, 16.439], [-4.228, 7.015, 16.517], [-6.364, 6.716, 18.03], [-2.322, 8.038, 18.055], [-2.347, 1.374, 17.934], [-0.855, 10.367, 18.113], [-0.906, 3.671, 18.154], [-4.913, 9.051, 18.139], [0.165, 7.157, 18.763], [0.171, 0.49, 18.727], [-3.818, 5.839, 18.766], [0.93, 4.869, 19.677], [-3.062, 10.209, 19.651], [-3.06, 3.538, 19.661], [-6.286, 6.579, 20.599], [-2.308, 7.916, 20.614], [-2.303, 1.228, 20.546], [-5.228, 3.378, 21.16], [-1.244, 4.727, 21.201], [2.762, 6.043, 21.184], [0.192, 7.034, 21.336], [-7.77, 4.39, 21.285], [-3.793, 5.709, 21.319], [-5.895, 5.441, 22.945], [-1.943, 6.756, 22.936], [2.092, 8.09, 22.873]]}, "structure_relaxed_in_r2scan": {"lattice_angstrom": [[4.002, 8.004, 0.0], [-8.004, 4.002, 0.0], [2.251, -2.202, 38.335]], "species": ["Sn", "Sn", "Sn", "Sn", "Sn", "Sn", "Ni", "Ni", "Ni", "Sn", "Sn", "Sn", "Sn", "Ni", "Ni", "Sn", "Sn", "Ni", "P", "In", "In", "In", "In", "In", "P", "P", "P", "P", "P", "Ga", "Ga", "Ga", "Ga", "Ga", "P", "P", "P", "P", "P", "In", "In", "In", "In", "In", "P", "P", "P", "P", "P", "Ga", "Ga", "Ga", "Ga", "Ga", "P", "P", "P", "P", "P", "In", "In", "In", "In", "In", "P", "P", "P", "P", "P", "Ga", "Ga", "Ga", "Ga", "Ga", "P", "P", "P", "P", "P", "In", "In", "In", "In", "In", "P", "P", "P", "P", "P", "Ga", "Ga", "Ga", "Ga", "Ga", "P", "P", "P", "P", "P", "Ni", "Sn", "Sn", "Ni", "Ni", "Sn", "Sn", "Sn", "Sn", "Ni", "Ni", "Ni", "Sn", "Sn", "Sn", "Sn", "Sn", "Sn", "Ni", "Ni", "Ni", "Ni", "Ni", "Ni", "Sn", "Sn", "Sn", "Sn", "Sn", "Sn", "Ni", "Ni", "Ni", "Sn", "Sn", "Sn", "Sn", "Sn", "Sn", "Ni", "Ni", "Ni", "Ni", "Ni", "Ni"], "cartesian_positions_angstrom": [[-2.718, 4.618, -15.309], [-2.708, 11.259, -15.241], [1.312, 5.92, -15.202], [-1.639, 1.386, -14.794], [-5.693, 6.709, -14.737], [-1.615, 8.108, -14.661], [-4.873, 4.384, -13.788], [-0.882, 5.815, -13.763], [3.135, 7.094, -13.73], [-4.064, 8.81, -12.761], [-4.056, 2.144, -12.769], [-0.363, 3.513, -12.698], [-2.995, 5.449, -12.292], [-1.504, 1.215, -12.328], [-5.451, 6.274, -12.284], [0.904, 7.152, -12.213], [-7.037, 4.145, -12.104], [-1.67, 7.914, -12.083], [1.799, 4.029, -11.283], [-1.991, 9.814, -10.212], [-1.954, 1.732, -9.949], [-1.97, 6.619, -9.848], [-5.96, 5.873, -9.766], [1.942, 6.102, -9.708], [-0.025, 10.011, -8.454], [-3.914, 9.992, -8.401], [-0.01, 1.993, -8.302], [-3.935, 6.025, -8.294], [-0.086, 6.002, -8.244], [-3.967, 3.972, -7.068], [-4.03, 8.027, -7.011], [0.031, -0.028, -7.029], [-0.031, 3.985, -6.982], [-0.001, 8.054, -7.023], [-5.971, 3.998, -5.734], [1.983, 4.011, -5.706], [2.015, 8.002, -5.727], [-2.02, 3.987, -5.699], [-2.008, 8.019, -5.715], [-2.001, 10.005, -4.164], [-6.003, 6.003, -4.164], [2.001, 6.003, -4.164], [-2.001, 2.001, -4.164], [-2.001, 6.003, -4.164], [0.0, 10.005, -2.616], [-4.002, 6.003, -2.616], [-4.002, 10.005, -2.616], [0.0, 2.001, -2.616], [0.0, 6.003, -2.616], [-4.002, 4.002, -1.308], [-4.002, 8.004, -1.308], [0.0, 0.0, -1.308], [0.0, 4.002, -1.308], [0.0, 8.004, -1.308], [-6.003, 4.002, 0.0], [2.001, 4.002, 0.0], [2.001, 8.004, 0.0], [-2.001, 4.002, 0.0], [-2.001, 8.004, 0.0], [-2.001, 10.005, 1.549], [-6.003, 6.003, 1.549], [2.001, 6.003, 1.549], [-2.001, 2.001, 1.549], [-2.001, 6.003, 1.549], [0.0, 10.005, 3.098], [-4.002, 6.003, 3.098], [-4.002, 10.005, 3.098], [0.0, 2.001, 3.098], [0.0, 6.003, 3.098], [-4.002, 4.002, 4.406], [-4.002, 8.004, 4.406], [0.0, 0.0, 4.406], [0.0, 4.002, 4.406], [0.0, 8.004, 4.406], [-6.007, 3.952, 5.708], [2.006, 4.049, 5.717], [1.985, 7.959, 5.723], [-2.002, 3.994, 5.69], [-1.987, 8.03, 5.715], [-5.975, 5.997, 7.169], [-1.845, 6.003, 7.21], [-2.142, 1.984, 7.215], [-2.067, 9.994, 7.339], [2.027, 6.003, 7.368], [-0.053, 1.957, 8.59], [-3.901, 6.048, 8.614], [-0.067, 10.011, 8.886], [0.026, 5.955, 8.945], [-4.016, 10.004, 9.006], [-3.941, 4.144, 9.991], [-0.046, 3.799, 10.045], [-0.06, 0.162, 10.119], [-3.975, 7.85, 10.148], [-0.048, 8.003, 10.264], [-5.956, 4.871, 11.168], [-6.016, 7.159, 11.306], [-2.021, 3.705, 11.372], [1.993, 8.242, 11.546], [-2.084, 7.889, 11.63], [-2.431, 2.032, 12.78], [-1.584, 5.592, 13.011], [2.7, 6.318, 13.182], [1.456, 3.999, 13.238], [-2.632, 9.319, 13.258], [-5.306, 3.625, 13.352], [-0.058, 1.772, 13.82], [-4.232, 7.21, 13.958], [-0.15, 8.498, 13.925], [0.445, 6.091, 14.605], [-3.519, 4.933, 14.748], [-3.484, 11.431, 14.75], [-2.564, 2.601, 15.522], [1.193, 3.874, 15.76], [-2.689, 9.187, 15.794], [2.31, 7.337, 16.205], [-1.669, 5.978, 16.307], [-5.669, 4.706, 16.315], [-0.201, 8.238, 16.47], [-0.192, 1.618, 16.467], [-4.203, 6.99, 16.543], [-6.379, 6.797, 18.046], [-2.336, 8.106, 18.083], [-2.366, 1.41, 17.938], [-0.862, 10.389, 18.101], [-0.919, 3.693, 18.167], [-4.924, 9.096, 18.124], [0.168, 7.168, 18.775], [0.152, 0.498, 18.753], [-3.821, 5.861, 18.786], [0.934, 4.875, 19.709], [-3.07, 10.214, 19.681], [-3.073, 3.536, 19.668], [-6.285, 6.569, 20.618], [-2.312, 7.914, 20.636], [-2.31, 1.227, 20.566], [-5.222, 3.348, 21.194], [-1.241, 4.697, 21.237], [2.766, 6.036, 21.235], [0.185, 7.0, 21.357], [-7.735, 4.371, 21.319], [-3.778, 5.658, 21.328], [-5.896, 5.485, 22.978], [-1.943, 6.765, 22.957], [2.08, 8.124, 22.9]]}}], "notes_on_the_results": {"notes": ["in cells 1 and 3 the two interfaces together are rich in the semiconductor's anions, as the search could choose among a face's endings and add atoms; a real contact with fewer to draw on could have another barrier", "the search could add or remove atoms at the chemical potentials given, as if from a reservoir, and the interface energy includes what that gained; had the two crystals been their only source, with pure elements left over or the alloy's proportions shifted, the same cells would give 0.90 J/m², or less if those elements reacted in turn", "along (001) this ordered alloy is a stack of pure planes, and the search tried only three of each face's four endings, so which parent compound's layer meets the contact, and a surplus of up to a plane, may come from that limit or from only a slight preference"]}, "run_times": ["structure search with the learned potential PET-MAD, 5 runs (136 to 188 atoms): 604 to 1,068 s each on 16 vCPUs (AMD EPYC, Intel Xeon).", "r²SCAN relaxation in our DFT code, 4 runs (144 to 188 atoms): 140 to 566 s each on 16 vCPUs (AMD EPYC, Intel Xeon).", "r²SCAN single point in our DFT code (160 atoms): 681 s on 16 vCPUs (AMD EPYC).", "r²SCAN single point in our DFT code (188 atoms): 118 s on 60 vCPUs (AMD EPYC).", "r²SCAN single point in our DFT code, 2 runs (144 to 146 atoms): 237 to 331 s each on 16 vCPUs (AMD EPYC)."]}